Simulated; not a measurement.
{"material": "amorphous SiO₂/largely crystalline HfO₂ with an oxide layer of 75% Ga and 25% Al", "family": "dipole layers between amorphous silica and largely crystalline hafnia", "design": {"dopant": "Al", "codopant": "Ga", "share": 75}, "added_cations_1e14_per_cm2": {"Al": 1.81, "Ga": 5.44}, "method": "Learned potentials made this structure. NEP89 quenched the two films, and PET-MAD relaxed them, and then, with every mass set to 25 u, melted the middle of the stack at 5000 K, held it at 3200 K for 4.5 ps, cooled it to 1400 K in 9 ps and then to 100 K, and relaxed it. r²SCAN at 500 eV (PAW, Γ point, dipole correction) then relaxed it for up to 12 steps, towards 0.12 eV/Å. Atoms tagged 0 stayed where the potentials put them, and those tagged 2 moved as one body. The undoped stacks' and crystalline oxides' values were calculated beforehand in the DFT code, with the same PAW files. A threshold shift is the vacuum step of a blank, which is the same stack with a layer of HfO₂, less this stack's.", "check_against_measurements": "This method missed its check: for six elements, differences between mean shifts were 0.32 V off, where 0.25 was allowed and predicting no change gives 0.44. That supports a large change's direction, and not its size. The other quantities are unchecked. Measured with Al alone, in other stacks: +40 mV for each 10¹⁴/cm² (Suarez-Segovia et al., IEEE Electron Device Letters), and +0.12 V for 0.56 nm of its oxide (Zheng et al., IEEE Transactions on Electron Devices, 2022). No measured shift was compared for Ga.", "limits": "There is no silicon channel, gate metal or fixed charge, and the layer was put at the interface by hand. The potentials have no explicit long-range electrostatics. PET-MAD's energies favour large dipoles more than r²SCAN's do, so it probably exaggerates differences between layers. The slab's free faces can set its gap. The melt's height is fixed by an assumed volume for each oxide, which the added thickness mostly repeats.", "note": "This is one small glass. Its step scatters from glass to glass by 0.6 to 1.2 V, depending on the layer, so only the mean of many is a prediction. A state's shares are as the DFT code divides it among the atoms, and another division would give other shares.", "zero_of_the_shifts": "The blank only adds HfO₂ to HfO₂, which should shift nothing, yet its vacuum step lies 0.26 ± 0.05 V from that of the stack with no layer, for an unknown cause. So the zero of these shifts is unsure by about that much, and those from the blank were mostly more negative than the measured ones.", "threshold_shift_of_all_cells_V": {"mean": 0.098, "standard_error": 0.073, "cells": 128, "mean_from_the_stack_with_no_layer": 0.363}, "r2SCAN": {"vacuum_step_hafnia_less_silica_eV": -0.676, "slab_gap_eV": 3.236, "highest_filled_state_shares": {"Si": 0.0, "O": 0.94, "Hf": 0.06, "Ga": 0.0, "Al": 0.0}, "lowest_empty_state_shares": {"Si": 0.05, "O": 0.55, "Hf": 0.07, "Ga": 0.33, "Al": 0.0}, "threshold_shift_V": -1.416, "largest_force_left_eV_per_angstrom": 0.111, "dopants": {"Al": {"effective_coordination_number": 4.35, "oxygen_bond_angstrom": 1.784, "share_of_its_oxygens_on_Si": 0.11, "share_of_its_oxygens_on_Hf": 0.78}, "Ga": {"effective_coordination_number": 3.95, "oxygen_bond_angstrom": 1.862, "share_of_its_oxygens_on_Si": 0.18, "share_of_its_oxygens_on_Hf": 0.77}}, "Si_O_Si_bridges": 46, "oxygens_on_one_Si": 4, "O_O_bonds": 0}, "structure_from_the_learned_potentials": {"cell_angstrom": [10.5, 10.5, 29.0], "elements": "Si O Si Si Si O O O O Si O O Si O O O O O Si O O Si O O Si Si O Si O Si O O O O Si O O Si O Si O O O Si Si O Si Si Si O Si O O O Si O O O O O O O O Si O O O O O Si O O O Hf Hf Hf Hf Hf Hf O Hf O Hf O O O O O Hf Hf O O O O Hf O O O Hf O O O O O Hf O O O O Hf Hf Hf Hf O O O O O O O O Hf O Hf O O O Hf O O O O Hf O O O O Hf O Hf O O Hf O O Ga O Ga O Ga O O O Al O Ga O O Al Ga Ga O O O", "tags": "11110110001110111110001100100110001001000111100100111100011001000011011112122121111121212221122221111212121121221211221111211221112211222222122211111111111111111111", "positions_angstrom": [[9.339, 8.633, 11.85], [8.646, 10.057, 11.958], [6.543, 7.656, 12.042], [2.721, 7.955, 9.481], [8.864, 7.868, 6.518], [7.374, 1.721, 12.178], [2.117, 7.645, 10.95], [5.533, 2.681, 6.856], [7.373, 4.471, 6.216], [2.384, 2.802, 9.072], [2.991, 9.401, 12.702], [9.247, 3.822, 10.438], [5.12, 4.858, 11.908], [10.433, 10.126, 8.747], [5.384, 0.858, 10.65], [8.514, 1.143, 9.856], [9.367, 8.021, 10.356], [3.112, 1.566, 9.829], [8.054, 7.44, 9.57], [9.747, 3.645, 5.567], [7.304, 3.575, 8.66], [9.928, 2.061, 5.947], [6.128, 6.105, 12.368], [0.296, 8.76, 12.49], [4.35, 5.27, 8.976], [6.373, 3.944, 7.366], [3.504, 9.406, 9.634], [0.784, 9.171, 7.735], [3.167, 4.187, 8.857], [3.18, 6.136, 13.77], [0.279, 4.153, 12.549], [6.188, 0.344, 5.837], [8.029, 0.079, 7.682], [1.421, 7.861, 8.42], [0.047, 3.264, 11.234], [2.064, 2.247, 7.608], [4.922, 0.519, 8.19], [5.746, 1.683, 12.015], [10.311, 8.581, 6.598], [8.949, 4.845, 6.349], [3.718, 6.763, 9.055], [1.813, 7.04, 13.476], [8.197, 7.625, 12.643], [8.528, 4.486, 9.199], [4.212, 0.401, 9.613], [1.906, 10.106, 7.051], [2.13, 1.106, 6.475], [8.68, 1.087, 11.455], [5.07, 1.144, 6.69], [5.334, 5.141, 7.707], [4.458, 9.764, 13.41], [5.248, 5.179, 15.311], [5.407, 3.286, 12.225], [7.922, 5.864, 9.761], [7.746, 10.481, 6.077], [3.649, 1.097, 5.891], [9.071, 6.394, 5.844], [5.166, 4.969, 10.314], [4.244, 7.267, 14.11], [9.815, 1.931, 7.576], [0.899, 1.515, 5.476], [4.946, 0.809, 13.107], [9.45, 4.824, 7.906], [9.256, 0.728, 8.515], [8.181, 7.773, 8.004], [7.981, 8.925, 5.637], [3.662, 5.207, 12.534], [5.658, 8.83, 12.682], [8.751, 1.072, 5.36], [1.851, 8.291, 12.401], [6.776, 7.99, 10.456], [1.19, 3.193, 10.092], [1.89, 6.341, 19.947], [7.091, 9.126, 23.211], [0.92, 6.478, 15.805], [8.841, 6.541, 22.112], [5.338, 1.29, 22.11], [3.434, 4.889, 19.448], [5.339, 6.539, 22.113], [1.496, 3.914, 19.261], [7.291, 5.017, 19.392], [0.022, 4.811, 15.524], [8.581, 2.161, 18.337], [4.978, 7.852, 16.745], [1.838, 10.42, 23.581], [8.759, 1.08, 20.005], [0.094, 5.133, 21.633], [3.866, 3.007, 18.961], [0.09, 9.128, 23.212], [1.839, 6.54, 22.117], [0.086, 10.382, 21.628], [1.531, 9.016, 19.321], [7.091, 7.333, 15.186], [3.588, 10.377, 21.626], [0.09, 3.876, 23.214], [7.091, 2.403, 21.822], [1.837, 2.726, 23.637], [5.408, 5.974, 19.687], [8.358, 8.66, 16.512], [3.597, 7.979, 18.792], [8.805, 6.253, 20.002], [8.841, 7.977, 23.639], [0.536, 6.481, 17.81], [5.339, 10.418, 23.582], [7.219, 9.844, 19.603], [0.091, 7.658, 21.822], [7.172, 8.298, 18.106], [2.52, 2.846, 16.543], [8.838, 10.419, 23.586], [3.558, 9.844, 19.647], [8.841, 1.29, 22.112], [3.59, 9.126, 23.21], [10.413, 10.169, 19.382], [1.839, 7.98, 23.64], [5.225, 0.905, 19.999], [7.199, 5.442, 17.444], [7.092, 10.376, 21.626], [3.589, 7.652, 21.824], [7.068, 0.667, 18.003], [8.948, 9.035, 20.031], [5.458, 8.895, 19.934], [5.319, 1.778, 18.171], [0.089, 2.41, 21.819], [6.891, 4.219, 15.982], [7.898, 10.131, 15.309], [7.09, 7.653, 21.823], [8.836, 5.168, 23.584], [0.052, 5.359, 19.468], [9.727, 9.534, 17.55], [9.82, 1.988, 14.249], [5.34, 2.726, 23.636], [3.586, 5.125, 21.63], [1.907, 2.251, 18.279], [9.171, 3.982, 18.938], [7.087, 5.127, 21.628], [3.589, 2.403, 21.823], [5.338, 5.167, 23.586], [3.588, 3.874, 23.214], [8.841, 2.727, 23.639], [1.837, 1.292, 22.108], [6.752, 3.122, 18.944], [5.34, 7.977, 23.637], [7.09, 3.874, 23.212], [1.839, 5.169, 23.593], [8.166, 4.713, 14.306], [5.426, 7.58, 18.548], [9.702, 7.462, 15.257], [9.962, 3.777, 14.167], [2.605, 5.329, 15.042], [8.427, 6.523, 14.283], [1.979, 0.941, 19.912], [5.309, 3.028, 16.516], [0.016, 1.52, 18.075], [1.936, 7.555, 18.4], [2.094, 8.108, 16.605], [3.643, 9.135, 16.513], [4.271, 9.821, 14.98], [3.824, 0.156, 17.75], [5.409, 6.941, 15.352], [3.715, 4.212, 16.238], [8.614, 1.21, 15.212], [8.081, 2.571, 16.344], [3.425, 5.462, 17.616], [10.123, 1.756, 11.688]]}, "structure_after_r2SCAN": {"cell_angstrom": [10.5, 10.5, 29.0], "elements": "Si O Si Si Si O O O O Si O O Si O O O O O Si O O Si O O Si Si O Si O Si O O O O Si O O Si O Si O O O Si Si O Si Si Si O Si O O O Si O O O O O O O O Si O O O O O Si O O O Hf Hf Hf Hf Hf Hf O Hf O Hf O O O O O Hf Hf O O O O Hf O O O Hf O O O O O Hf O O O O Hf Hf Hf Hf O O O O O O O O Hf O Hf O O O Hf O O O O Hf O O O O Hf O Hf O O Hf O O Ga O Ga O Ga O O O Al O Ga O O Al Ga Ga O O O", "tags": "11110110001110111110001100100110001001000111100100111100011001000011011112122121111121212221122221111212121121221211221111211221112211222222122211111111111111111111", "positions_angstrom": [[9.517, 8.44, 11.892], [8.904, 9.901, 11.961], [6.729, 7.485, 12.112], [2.712, 7.934, 9.495], [8.864, 7.868, 6.518], [7.439, 1.446, 12.235], [2.198, 7.542, 10.976], [5.533, 2.681, 6.856], [7.373, 4.471, 6.216], [2.384, 2.802, 9.072], [3.169, 9.134, 12.827], [9.256, 3.788, 10.444], [5.272, 4.695, 11.883], [10.433, 10.126, 8.747], [5.378, 0.703, 10.684], [8.528, 1.066, 9.885], [9.506, 7.89, 10.362], [3.151, 1.583, 9.826], [8.141, 7.409, 9.584], [9.747, 3.645, 5.567], [7.304, 3.575, 8.66], [9.928, 2.061, 5.947], [6.32, 5.912, 12.344], [0.447, 8.459, 12.612], [4.35, 5.27, 8.976], [6.373, 3.944, 7.366], [3.453, 9.404, 9.626], [0.784, 9.171, 7.735], [3.167, 4.187, 8.857], [3.436, 5.872, 13.9], [0.348, 4.054, 12.561], [6.188, 0.344, 5.837], [8.029, 0.079, 7.682], [1.421, 7.861, 8.42], [0.057, 3.212, 11.23], [2.064, 2.247, 7.608], [4.922, 0.519, 8.19], [5.818, 1.483, 12.048], [10.311, 8.581, 6.598], [8.949, 4.845, 6.349], [3.718, 6.763, 9.055], [2.086, 6.768, 13.548], [8.384, 7.435, 12.692], [8.543, 4.46, 9.204], [4.205, 0.374, 9.613], [1.906, 10.106, 7.051], [2.13, 1.106, 6.475], [8.766, 0.928, 11.475], [5.07, 1.144, 6.69], [5.334, 5.141, 7.707], [4.629, 9.551, 13.521], [5.609, 4.794, 15.443], [5.562, 3.11, 12.131], [7.945, 5.839, 9.751], [7.746, 10.481, 6.077], [3.649, 1.097, 5.891], [9.071, 6.394, 5.844], [5.174, 4.928, 10.304], [4.548, 6.939, 14.273], [9.815, 1.931, 7.576], [0.899, 1.515, 5.476], [5.041, 0.614, 13.17], [9.45, 4.824, 7.906], [9.256, 0.728, 8.515], [8.181, 7.773, 8.004], [7.981, 8.925, 5.637], [3.862, 4.987, 12.617], [5.841, 8.631, 12.804], [8.751, 1.072, 5.36], [2.021, 8.036, 12.502], [6.922, 7.953, 10.548], [1.172, 3.16, 10.064], [2.321, 5.838, 20.091], [7.524, 8.609, 23.358], [1.226, 6.079, 15.985], [9.274, 6.024, 22.259], [5.772, 0.773, 22.256], [3.856, 4.395, 19.597], [5.772, 6.022, 22.26], [1.922, 3.409, 19.377], [7.718, 4.534, 19.549], [0.356, 4.415, 15.62], [9.017, 1.688, 18.463], [5.359, 7.498, 16.86], [2.271, 9.904, 23.727], [9.188, 0.599, 20.13], [0.527, 4.616, 21.779], [4.284, 2.516, 19.101], [0.524, 8.611, 23.358], [2.272, 6.023, 22.263], [0.52, 9.865, 21.774], [1.945, 8.518, 19.502], [7.408, 7.0, 15.272], [4.021, 9.86, 21.772], [0.523, 3.359, 23.36], [7.524, 1.886, 21.968], [2.271, 2.209, 23.784], [5.835, 5.5, 19.828], [8.737, 8.284, 16.626], [4.009, 7.508, 18.937], [9.237, 5.752, 20.151], [9.274, 7.46, 23.785], [0.947, 5.992, 17.976], [5.772, 9.901, 23.729], [7.63, 9.38, 19.741], [0.524, 7.142, 21.968], [7.575, 7.855, 18.216], [2.92, 2.459, 16.664], [9.271, 9.902, 23.733], [3.971, 9.369, 19.79], [9.274, 0.774, 22.258], [4.023, 8.609, 23.357], [10.832, 9.675, 19.518], [2.273, 7.463, 23.787], [5.67, 0.419, 20.123], [7.583, 4.997, 17.598], [7.525, 9.859, 21.773], [4.022, 7.135, 21.971], [7.504, 0.199, 18.107], [9.356, 8.557, 20.156], [5.877, 8.414, 20.072], [5.754, 1.327, 18.311], [0.522, 1.893, 21.965], [7.267, 3.818, 16.119], [8.411, 9.775, 15.397], [7.524, 7.136, 21.969], [9.27, 4.651, 23.73], [0.482, 4.848, 19.629], [10.166, 9.004, 17.679], [10.166, 1.7, 14.254], [5.773, 2.209, 23.782], [4.019, 4.608, 21.777], [2.348, 1.752, 18.386], [9.588, 3.502, 19.074], [7.52, 4.61, 21.774], [4.022, 1.886, 21.969], [5.771, 4.65, 23.732], [4.022, 3.358, 23.36], [9.274, 2.21, 23.786], [2.27, 0.775, 22.254], [7.181, 2.64, 19.098], [5.773, 7.46, 23.783], [7.523, 3.357, 23.358], [2.273, 4.652, 23.739], [8.462, 4.406, 14.394], [5.83, 7.12, 18.667], [10.024, 7.063, 15.356], [10.226, 3.496, 14.216], [2.92, 5.023, 15.172], [8.719, 6.22, 14.327], [2.393, 0.458, 20.052], [5.72, 2.614, 16.666], [0.442, 1.025, 18.182], [2.355, 7.067, 18.561], [2.467, 7.665, 16.766], [3.987, 8.735, 16.629], [4.494, 9.549, 15.097], [4.186, -0.261, 17.896], [5.74, 6.56, 15.469], [4.097, 3.825, 16.35], [9.084, 0.871, 15.317], [8.512, 2.194, 16.468], [3.87, 5.014, 17.778], [10.156, 1.7, 11.673]]}, "run_times": ["melt and quench of 2 cells with the learned potential PET-MAD, 64 runs (164 atoms): 2,758 to 4,999 s each on 4 vCPUs (AMD EPYC, Intel Xeon).", "r²SCAN relaxation, 128 runs (164 atoms): 114 to 558 s each on 16 vCPUs (AMD EPYC, Intel Xeon).", "HSE06 single point, 4 runs (164 atoms): 427 to 525 s each on 16 vCPUs (AMD EPYC)."]}